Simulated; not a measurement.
{"formula": "Ti2Pt2InSb", "space_group": "I-42d", "property": "lattice thermal conductivity", "of": {"temperature_K": 600}, "method": {"name": "the phonons' Boltzmann equation with three-phonon, four-phonon and isotope scattering, and wave-like tunnelling between branches, on forces from r²SCAN", "program": "The DFT code, phono3py 4.13 and FourPhonon 1.3, with our own scripts for the force constants", "known_error": "In our test of r²SCAN near 300 K on 44 crystals that are bonded in three dimensions, it lay typically 13% above single crystals' measured values and 50% above polycrystals', and one in ten was off by a factor of 2."}, "notes": ["The crystal is taken as perfectly ordered, and any mixing of its elements on one kind of site, as in a solid solution, would usually lower the conductivity, and greatly if their masses differ widely.", "The conductivity is a mean over directions, for the perfect lattice as it is at 0 K, whether or not that survives to this temperature.", "The force constants were fitted to the forces in 118 randomly displaced supercells, with Born charges found by perturbation theory with r²SCAN.", "The strongest bonds set the cubic forces' share, which says little of a loosely held atom.", "The carriers' medians are weighted by the heat that each mode carries, and that of the free path needn't be the product of the other two. These medians follow whichever modes still carry the heat, so more scattering can raise them.", "Branches are counted from the lowest at each wavevector.", "The phonons' mesh has 810 wavevectors, and a listed mode's share of the heat is that of all its equivalent wavevectors together. The modes nearest Γ also stand for the longer waves that the mesh misses, so their shares, and those of the lowest frequencies, depend on the mesh.", "Tunnelling between branches is in the conductivity, and is left out of the shares of the heat and of the medians.", "Wavevectors q are in the reciprocal axes of the conventional cell.", "The values leave out spin–orbit coupling.", "The remaining notes are on the crystal's structure and ground state.", "In an intermetallic compound, boride, carbide or silicide of a transition metal, the gap in r²SCAN can be too wide as well as too narrow.", "With spin–orbit coupling a gap in r²SCAN is usually too narrow, so it needn't be nearer the real one than the gap without."], "values": {"conductivity_W_per_m_K": 6.5, "conductivity_by_axis_W_per_m_K": {"a": 6.6, "b": 6.6, "c": 6.3}, "isotopically_pure_conductivity_W_per_m_K": 6.5, "conductivity_in_100_nm_grains_W_per_m_K": 3.8, "conductivity_by_axis_within_one_100_nm_grain_W_per_m_K": {"a": 3.8, "b": 3.8, "c": 3.7}, "frequency_below_which_heat_is_carried_in_100_nm_grains_cm-1": {"50%": 62, "90%": 139}, "percent_of_heat_by_the_lowest_three_branches_in_100_nm_grains": 66, "lattice_thermal_diffusivity_mm2_per_s": 3.2, "isochoric_heat_capacity_MJ_per_m3_K": 2.06, "heat_carriers": {"median_free_path_nm": 69, "median_speed_km_per_s": 2.4, "median_lifetime_ps": 20, "percent_of_heat_capacity_that_carries_half_the_heat": 0.8}, "frequency_below_which_heat_is_carried_cm-1": {"50%": 48, "90%": 100}, "percent_of_heat_by_frequency_cm-1": {"0 to 20": 11, "20 to 40": 31, "40 to 60": 21, "60 to 80": 19, "80 to 100": 8, "100 to 120": 4, "120 to 140": 1, "140 to 160": 2, "over 160": 4}, "percent_of_heat_by_branch": {"1": 25, "2": 23, "3": 31, "4": 3, "5": 2, "6": 1, "7 to 36": 15}, "modes_that_carry_the_most_heat": [{"branch": 3, "at": "q = (1/9, 0, 0)", "equivalent_wavevectors": 4, "frequency_cm-1": 27, "speed_km_per_s": 4.5, "lifetime_ps": 110, "percent_of_heat": 5.9}, {"branch": 3, "at": "q = (1/9, 0, 1/5)", "equivalent_wavevectors": 8, "frequency_cm-1": 38, "speed_km_per_s": 4.5, "lifetime_ps": 44, "percent_of_heat": 3.9}, {"branch": 1, "at": "q = (1/9, 0, 0)", "equivalent_wavevectors": 4, "frequency_cm-1": 15, "speed_km_per_s": 2.5, "lifetime_ps": 170, "percent_of_heat": 2.9}, {"branch": 2, "at": "q = (1/9, 0, 0)", "equivalent_wavevectors": 4, "frequency_cm-1": 15, "speed_km_per_s": 2.5, "lifetime_ps": 170, "percent_of_heat": 2.9}, {"branch": 3, "at": "q = (0, 0, 1/5)", "equivalent_wavevectors": 2, "frequency_cm-1": 24, "speed_km_per_s": 4.5, "lifetime_ps": 120, "percent_of_heat": 2.7}, {"branch": 2, "at": "q = (1/9, 0, 1/5)", "equivalent_wavevectors": 8, "frequency_cm-1": 20, "speed_km_per_s": 2.5, "lifetime_ps": 98, "percent_of_heat": 2.6}, {"branch": 3, "at": "q = (2/9, 1/9, 1/5)", "equivalent_wavevectors": 16, "frequency_cm-1": 65, "speed_km_per_s": 4.0, "lifetime_ps": 20, "percent_of_heat": 2.0}, {"branch": 3, "at": "q = (1/9, 1/9, 1/5)", "equivalent_wavevectors": 8, "frequency_cm-1": 47, "speed_km_per_s": 4.4, "lifetime_ps": 24, "percent_of_heat": 1.8}], "heat_capacity_weighted_anharmonic_linewidth_percent_of_frequency": 1.3, "cubic_forces_at_classical_thermal_displacements_percent_of_harmonic": 22, "four_phonon_percent_of_heat_carrying_phonons_scattering": 9, "tunnelling_percent_of_conductivity": 5}, "structure": {"cell": {"a": 6.185, "c": 12.414}, "sites": [["Ti", "8c", 0, 0, 0.245], ["Pt", "8d", 0.2559, 0.25, 0.125], ["In", "4a", 0, 0, 0], ["Sb", "4b", 0, 0, 0.5]], "relaxed_in": "r²SCAN", "starting_structure": "a calculated one from the Open Quantum Materials Database"}, "ground_state": {"method": "r²SCAN", "program": "dft", "energy_above_hull_meV_per_atom": 0, "magnetic_order": "none"}, "notes_on_the_results": {"notes": ["The conductivity would be 10% higher without four-phonon scattering, and 1% lower in the relaxation-time approximation.", "Our own correction for the longest sound waves, which phono3py's mesh samples poorly, gives 12% of the conductivity.", "The grains' walls are taken to scatter every phonon. The conductivity in grains includes 0.30 W/(m K) of tunnelling, which was calculated again with the walls' scattering added to the modes' widths. The values by axis within one grain include tunnelling.", "Tunnelling isn't calculated again for the mean values without four-phonon scattering and with one isotope of each element, but is held at 0.31 W/(m K).", "By the fitted force constants, the lowest optical mode at Γ is 85 cm⁻¹, moving the atoms mostly perpendicular to c, with 64% of its kinetic energy on Pt, 25% on In and 11% on Sb; and the lowest mode of the waves that double the cell, at the zone-boundary point q = (0, 0, 1), is 60 cm⁻¹, moving the atoms mostly perpendicular to c, with 59% of its kinetic energy on Pt, 17% on In and 17% on Sb. A mode can be low because its atoms are heavy, so these shares needn't show which atom is held most loosely.", "A separate calculation of its harmonic spectrum, by frozen waves, found no imaginary mode at its own wavevectors."]}, "run_times": {"this_property": ["Drawing of randomly displaced supercells: 2 s on 4 vCPUs (AMD EPYC).", "r²SCAN single point, 112 runs: from 10 s (36 atoms, 12 k-points) to 44 s (60 atoms, 16 k-points) on 16 vCPUs (AMD EPYC), summing to 40 min.", "r²SCAN single point, 10 runs (36 atoms, 9 k-points): 27 to 38 s each on 4 vCPUs (AMD EPYC), summing to 5.3 min.", "r²SCAN DFPT permittivity and Born charges with their ground state (12 atoms, 5×5×5 k-mesh, further k-points of its own for the field's response): 28 s on 16 vCPUs (AMD EPYC).", "phono3py and FourPhonon, phonon Boltzmann transport with three-phonon scattering and randomly sampled four-phonon processes, after a fit of force constants to given forces (12 atoms, 810 three-phonon q-points): 4.2 min on 16 vCPUs (AMD EPYC).", "Together these used 12 vCPU-hours."]}}